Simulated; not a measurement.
{"formula": "K2BaZn2Se4", "space_group": "C2/m", "property": "relaxed structure and formation energy", "method": {"name": "r²SCAN+rVV10", "program": "dft"}, "notes": ["A learned potential took the relaxation's first steps, and DFT finished it. No distortion of lower symmetry was looked for, except any that an order of spins or orbitals brings, so the crystal may be unstable against one.", "The hull is built from a list of measured and predicted phases of these elements, in the same method. Most of those were relaxed by a learned potential and then loosely by DFT, which in a few left the potential's cell as it was.", "A label such as Se1 counts that element's sites, in the structure's order.", "The formation energy is relative to bcc K, bcc Ba, hcp Zn and trigonal Se.", "Our list of phases has no other structure of this formula, so none was compared.", "The gap in r²SCAN+rVV10 is typically 20 to 30% too narrow, by our tests."], "values": {"formation_energy_eV_per_atom": -1.355, "energy_above_hull_meV_per_atom": 49, "cohesive_energy_eV_per_atom": 3.38, "band_gap_eV": 1.96, "gap_is_direct": false, "least_direct_gap_eV": 2.06, "density_g_per_cm3": 4.02, "volume_Å3_per_atom": 30.41, "magnetic_order": "none", "dimensions_of_bonding": 3, "is_polar": false, "nearest_neighbours_Å": {"Zn–Se": 2.39, "Ba–Se": 3.2, "K–Se": 3.37}, "neighbours": {"K": "6 Se (4 at 3.37 and 2 at 3.41 Å) [distorted KSe₆ trigonal prism]", "Ba": "6 Se (4 at 3.20 and 2 at 3.29 Å) [BaSe₆ octahedron, angles 80 to 100°]", "Zn": "4 Se (1 at 2.39, 1 at 2.52 and 2 at 2.57 Å) [ZnSe₄ tetrahedron, angles 102 to 114°]", "Se1": "3 Zn (1 at 2.52 and 2 at 2.57 Å), 1 Ba at 3.29 Å and 2 K at 3.37 Å", "Se2": "1 Zn at 2.39 Å, 2 Ba at 3.20 Å and 4 K (2 at 3.37 and 2 at 3.41 Å)"}, "shortest_distances_of_other_pairs_Å": {"Zn–Zn": 3.21, "K–K": 3.54, "K–Zn": 3.71, "Ba–Zn": 3.72}, "lowest_mixture_of_other_formulas": [{"formula": "K2ZnSe2", "space_group": "Ibam", "share_of_atoms": 0.417, "formation_energy_eV_per_atom": -1.225, "structure_is_from": "the Materials Project"}, {"formula": "Ba2ZnSe3", "space_group": "Pnma", "share_of_atoms": 0.333, "formation_energy_eV_per_atom": -1.89, "structure_is_from": "the Materials Project"}, {"formula": "K2Zn3Se4", "space_group": "Ibam", "share_of_atoms": 0.25, "formation_energy_eV_per_atom": -1.054, "structure_is_from": "the Materials Project"}], "energy_above_that_mixture_meV_per_atom": 49}, "structure": {"cell": {"a": 16.934, "b": 4.219, "c": 8.707, "beta": 118.37}, "sites": [["K", "4i", 0.1173, 0, 0.5771], ["Ba", "2a", 0, 0, 0], ["Zn", "4i", 0.3284, 0, 0.0354], ["Se", "4i", 0.2193, 0, 0.1564], ["Se", "4i", 0.4817, 0, 0.2582]], "relaxed_in": "r²SCAN+rVV10", "before_relaxation": {"source": "a calculated one from the Alexandria database", "space_group": "C2/m", "cell": {"a": 17.254, "b": 4.294, "c": 8.929, "beta": 118.8}, "sites": [["K", "4i", 0.1169, 0, 0.5822], ["Ba", "2a", 0, 0, 0], ["Zn", "4i", 0.3291, 0, 0.0371], ["Se", "4i", 0.2193, 0, 0.1528], ["Se", "4i", 0.4832, 0, 0.2563]]}}, "notes_on_the_results": {"notes": ["Through its 6 Se, Ba shares edges with 2 Ba and 4 Zn, and corners with 2 Zn. Through its 4 Se, Zn shares edges with 2 Ba and 2 Zn, and corners with 1 Ba and 2 Zn (Zn–Se–Zn 110°). That count leaves out K.", "No moments survive from a start with parallel spins.", "The band gap is indirect, from the zone-boundary point k = (1, 0, −0.5) to Γ. The least direct gap lies at Γ. Here k is in the reciprocal axes of the conventional cell."], "on_the_method": {"known_error": "On compounds with a large volume per atom in our tests, it missed measured formation enthalpies by 0.06 eV per atom and volumes by 1.7% on average. Its competing phases and elements may have used any of our builds. Put on one zero, their energies agreed within 0.13 meV per atom in nine of ten, but about one magnetic run in fifty ended in another state."}}, "run_times": {"relaxation_and_ground_state": ["The learned potential PET-MAD, first guess at the structure, which DFT may not use (9 atoms): 10 s on 4 vCPUs (AMD EPYC).", "r²SCAN+rVV10 single point, 2 runs (9 atoms): 19 s (40 k-points, spin-polarised) and 20 s (144 k-points) on 4 vCPUs (Intel Xeon).", "r²SCAN+rVV10 relaxation (9 atoms, 40 k-points, 6 steps): 6 s on 16 vCPUs (AMD EPYC).", "r²SCAN+rVV10 single point with band energies (9 atoms, 40 k-points, bands at 86 k-points): 4 s on 16 vCPUs (AMD EPYC).", "r²SCAN+rVV10 single point with band energies, 2 runs (9 atoms, 40 k-points): 10 s (bands at 11 k-points) and 14 s (bands at 21 k-points) on 4 vCPUs (Intel Xeon).", "Together these used 7.5 vCPU-minutes."]}}